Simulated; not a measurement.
{"fragment": "AlH(N(CH3)2)2", "formula": "AlC4H13N2", "face": "γ-TiAl(110)", "about": "Part of a network of reactions for the thermal atomic layer deposition of TiAl on itself. The slab was cut from the crystal at rev-vdW-DF2's lattice (a = 2.808, c = 4.064 Å), and is 8.4 Å thick, with its lowest 57% of atoms held and Al outermost. Its indices are those of the usual four-atom cell, whose a is √2 times that one. In rev-vdW-DF2 it had the lowest surface energy, by only 1 to 3%, of 8 endings of 5 low-index faces that aren't polar, each in its smallest cell, at chemical potentials midway between those of the film's equilibria with its two neighbouring solids. In rev-vdW-DF2's tests of this slab with Cl, CO and an adatom, a finer k-mesh than the energies' moved an energy of adsorption by up to 0.02 eV (1.3%), a wider cell (where the site was the same) by 0.02 eV (1.4%), and more held layers by 0.09 eV (6.0%), where the percentages are of those energies' mean size. The film is taken to be this form of the crystal, though it may grow in another, or be amorphous. The clean slab has no moment in rev-vdW-DF2, but r²SCAN+rVV10 has a magnetic state that is 5 meV an atom lower, which isn't used.", "method": "Plane-wave PAW DFT. rev-vdW-DF2 made the structures and vibrations, from starts that learned potentials proposed, and r²SCAN+rVV10, optB88-vdW and RPBE are single points on those structures. optB88-vdW is close kin to rev-vdW-DF2, so their agreement shows little, and RPBE has no dispersion, so it binds large fragments too weakly. A star marks what is adsorbed. Each fragment is alone in its cell on a clean face, where a film that grows is crowded and rough. Energies are electronic, with no zero-point energy unless they say so. The slab is Al48Ti36, with its lowest 48 atoms held, in a cell of 1.37 nm² by 25 Å, with a dipole correction. Its k-mesh is 2×2 shifted for structures and 3×3 for energies, which are extrapolated from a Gaussian smearing of 0.2 eV. Each energy had a search for lower electronic states. rev-vdW-DF2's also tested for a magnet, and the other methods have spin only where it found one. Free molecules and solids were relaxed in rev-vdW-DF2 too, in cells and meshes of their own, and each method has one cutoff for them and the slab. Atoms count as bonded within 1.22 times the sum of their covalent radii plus 0.1 Å, and hollows of different stacking aren't told apart. Wavenumbers are with the slab held still, so by the reduced mass the stretch of a bond to one of its atoms is too low, by up to about half where that atom is much the lighter.", "search": "The learned potential PET-MAD relaxed 112 starts, which were made by docking it at random sites. It then tried 96 changes to the lowest. Another learned potential relaxed 144 more starts. DFT relaxed 4 of the proposed structures.", "known_errors": ["Against 9 binding energies of H, O and small molecules on Ru, Rh and Ir, derived from measurements, the mean absolute error was 0.33 eV (29% of the mean size) in rev-vdW-DF2, 0.49 (43%) in r²SCAN+rVV10, 0.33 (29%) in optB88-vdW and 0.29 (25%) in RPBE. In rev-vdW-DF2, all of them were too strong. RPBE's error is mostly that of NH₃ and two alkanes, which it binds too weakly or not at all. In rev-vdW-DF2, 7 differences between them of over 0.2 eV (0.61 on average) were 25% off, and 100% had the right sign. So rev-vdW-DF2 missed our pass mark (0.2 eV and 25%, with differences under 50% off and 85% right in sign). Trends between faces are barely tested. No measured case had a halogen, a precursor or a large ligand, or was on Mo or a compound.", "In all 26 whole reactions that were checked against tabulated enthalpies (of metal halides, carbonyls and RuO₄), all four methods put the way from the gaseous precursor to the film too far uphill, by a mean 1.6 to 1.9 eV a molecule (47% to 57% of the mean size). Their spread doesn't show this error, and how it's shared among the steps is unknown.", "A random 75 early fragments were searched again, about three times as hard and from another seed. In rev-vdW-DF2 that found a state over 0.1 eV lower (3% of a mean formation energy) in 6 of them, by at most 0.8 eV. The larger ones among them had had about 50 to 65 starts on PET-MAD, where later ones have 112."], "first_starts_that_became_something_else_on_PET-MAD": {"Al(N(CH3)2)2* + H*": 24}, "adsorption_energy_eV": {"reaction": "AlH(N(CH3)2)2(g) → AlH(N(CH3)2)2*", "rev-vdW-DF2": -2.86, "r²SCAN+rVV10": -3.15, "optB88-vdW": -2.86, "RPBE": -1.63, "range": "1.52 eV, 58% of their mean size (0.29 eV without RPBE)", "signs": "agree"}, "formation_energy_eV": {"reaction": "Al(solid) + 4 CH4(g) + 2 NH3(g) → AlH(N(CH3)2)2* + 4.5 H2(g)", "rev-vdW-DF2": 0.79, "r²SCAN+rVV10": 1.07, "optB88-vdW": 0.52, "RPBE": 2.93, "range": "2.41 eV, 182% of their mean size (0.55 eV without RPBE)", "signs": "agree"}, "desorption": {"about": "Whole, by detailed balance with an ideal gas, assuming that every collision sticks with no barrier, on 15 sites a nm². It may react sooner. The adsorbate's atoms vibrate harmonically on a rigid slab, with imaginary modes and those under 50 cm⁻¹ raised to that, which understates the entropy of what is loosely bound.", "°C": [200, 300, 400], "rev-vdW-DF2_zero_point_change_on_adsorbing_eV": 0.06, "free_energy_of_adsorption_at_10_Pa_eV": {"rev-vdW-DF2": [-1.29, -0.97, -0.66], "r²SCAN+rVV10": [-1.58, -1.27, -0.95], "optB88-vdW": [-1.29, -0.98, -0.66], "RPBE": [-0.06, 0.26, 0.57]}, "log10_rate_constant_per_s": {"rev-vdW-DF2": [-9.9, -4.7, -1.1], "r²SCAN+rVV10": [-13.0, -7.3, -3.3], "optB88-vdW": [-9.9, -4.7, -1.2], "RPBE": [3.2, 6.1, 8.1], "range": [16.2, 13.4, 11.4], "range_without_RPBE": [3.1, 2.6, 2.2]}}, "in_rev-vdW-DF2": {"bonded": "Al to 4 Al and 1 Ti; N to 1 Al (×2); H to 1 Al", "bonds_to_the_slab_Å": {"Al1–Al(s)": [2.58, 2.75, 2.76, 3.13], "Al1–Ti(s)": [2.7], "N6–Al(s)": [2.09], "N15–Al(s)": [2.08], "H20–Al(s)": [1.77]}, "own_bonds_Å": {"Al1–N6": 1.96, "C2–N6": 1.48, "N6–C7": 1.48, "Al1–N15": 1.97, "C11–N15": 1.48, "N15–C16": 1.48, "Al1–H20": 1.76}, "bader_charge_e": -1.31, "bader_charges_e": {"Al1": 1.37, "C2": 0.29, "N6": -1.5, "C7": 0.3, "C11": 0.29, "N15": -1.49, "C16": 0.3}, "work_function_eV": {"clean": 4.29, "with_it": 3.56}, "d_band_centre_of_the_bonded_atoms_when_clean_eV": 1.13, "largest_move_of_a_slab_atom_Å": 0.24, "wavenumbers_cm-1": "83 92 106 126 138 154 185 189 209 230 240 252 264 272 304 349 356 404 415 491 535 731 886 889 1021 1022 1076 1078 1094 1096 1134 1137 1182 1204 1204 1236 1382 1384 1408 1411 1413 1419 1433 1434 1437 1439 1450 1454 2879 2885 2890 2896 2928 2942 2945 2949 2962 2975 2996 3014", "poses_and_their_eV_above_it_on_the_structures_mesh": [["Al to 4 Al and 1 Ti; N to 1 Al (×2); H to 1 Al", 0.0], ["Al to 2 Al and 2 Ti; N to 1 Al (×2); H to 1 Ti", 0.13], ["Al to 4 Al and 1 Ti; N to 1 Al (×2)", 0.21], ["Al to 2 Al and 1 Ti; N to 1 Al (×2)", 0.21]], "structure_Å": "Al1 0.00 0.00 1.36; C2 1.24 -2.13 2.90; H3 0.57 -2.75 2.29; H4 0.75 -1.92 3.87; H5 2.17 -2.70 3.09; N6 1.54 -0.87 2.19; C7 2.42 -0.04 3.03; H8 1.95 0.18 4.00; H9 2.66 0.91 2.53; H10 3.38 -0.56 3.22; C11 -0.36 2.58 2.72; H12 0.06 2.32 3.71; H13 -1.02 3.46 2.85; H14 0.46 2.89 2.05; N15 -1.09 1.44 2.14; C16 -2.19 1.08 3.06; H17 -2.85 1.95 3.22; H18 -2.79 0.26 2.64; H19 -1.80 0.77 4.05; H20 -1.27 -1.15 1.76; Ti(s) 0.21 0.26 -1.32; Al(s) -1.88 -1.22 0.10; Al(s) 2.25 -1.14 0.24; Al(s) -1.80 1.72 0.20; Al(s) 2.22 1.69 -0.06"}, "run_times": ["a search for a fragment's poses with the learned potential PET-MAD (104 atoms): 986 s on 16 vCPUs (Intel Xeon).", "relaxations with a learned potential, and not DFT (104 atoms): 28 s on one shared H100.", "rev-vdW-DF2 relaxation of a slab, 5 runs (84 to 104 atoms): 24 to 188 s each on 16 vCPUs (AMD EPYC, Intel Xeon).", "rev-vdW-DF2 single point on a slab, with a search for lower electronic states, 3 runs (84 to 104 atoms): 22 to 306 s each on 16 vCPUs (AMD EPYC).", "r²SCAN+rVV10 single point on a slab, with a search for lower electronic states, 2 runs (84 to 104 atoms): 85 to 126 s each on 16 vCPUs (AMD EPYC).", "optB88-vdW single point on a slab, with a search for lower electronic states, 2 runs (84 to 104 atoms): 35 to 164 s each on 16 vCPUs (AMD EPYC, Intel Xeon).", "RPBE single point on a slab, with a search for lower electronic states, 2 runs (84 to 104 atoms): 26 to 30 s each on 16 vCPUs (AMD EPYC).", "rev-vdW-DF2 force constants of an adsorbate by finite differences in the DFT code, 4 runs (104 atoms): 357 to 442 s each on 16 vCPUs (AMD EPYC)."]}